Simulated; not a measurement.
{"formula": "CsOH", "space_group": "Pnma", "property": "point defect", "of": {"defect": "N on O's site"}, "method": {"name": "HSE06 supercell at one k-point, with the atoms held where r²SCAN left them after a search in PBEsol, and corrected for its size", "program": "VASP 6.6.1, with our DFT code for the band gap and the permittivities, and pydefect 0.10.1 for the correction"}, "notes": ["Charges from +1 to −1 were calculated, in a supercell of 60 atoms whose images lie 9.8 Å apart. There, at one mean-value k-point, away from Γ, VASP relaxed nine defect structures with PBEsol, and then, with r²SCAN, the best at each charge that the defect held. A relaxation stops, often at its first step in the second functional, once it is predicted to gain under 4 meV more in the first or 8 meV in the second, and that gain is counted. One that runs out of steps may have up to 50 meV left. The size correction (after Kumagai and Oba) uses a static permittivity of 10.5 to 12.3 by axis.", "Each charge's spin was chosen at a k-point that splits degenerate levels, and in PBEsol unless another came close there, so a higher one may be the true one. Only the nearest neighbours are listed, so longer bonds may be left out.", "The remaining notes are on the crystal's structure and ground state.", "The gap in r²SCAN is typically 20 to 30% too narrow, by our tests."], "caution": "Some of these results are doubtful; see the notes after them.", "structure": {"cell": {"a": 4.502, "b": 4.332, "c": 11.414}, "sites": [["Cs", "4c", 0.2466, 0.25, 0.1117], ["O", "4c", 0.222, 0.25, 0.844], ["H", "4c", 0.377, 0.25, 0.7849]], "relaxed_in": "r²SCAN", "starting_structure": "a calculated one from the Materials Cloud three-dimensional crystals database, as copied in the data set Massive Atomic Diversity"}, "values": {"host_band_gap_eV": 5.43, "stable_charges": [1, 0, -1], "transition_levels": [{"charges": "+1/0", "above_valence_band_eV": 1.35, "below_conduction_band_eV": 4.07}, {"charges": "0/-1", "above_valence_band_eV": 3.45, "below_conduction_band_eV": 1.97}]}, "ground_state": {"method": "r²SCAN", "program": "our DFT code", "energy_above_hull_meV_per_atom": 0, "magnetic_order": "none"}, "notes_on_the_results": {"notes": ["VASP then ran HSE06 on three of the defect's structures and on the perfect cell, with the atoms held. Those are the states that were stable in r²SCAN or might become so, and the hybrid hasn't tested any other charge. The valence-band top is the perfect cell's highest level, moved by r²SCAN's step from its k-point to the true top, and the gap of 5.4 eV is HSE06's by our DFT code.", "As the Fermi level rises through the gap, the defect's charge goes from +1 to 0, then −1. (+1/0) lies 1.35 eV above the valence-band top and 4.07 eV below the conduction-band bottom. (0/−1) lies 3.45 eV above the valence-band top and 1.97 eV below the conduction-band bottom.", "Counting from the valence-band top, the study from r²SCAN's energies, in the same gap, has (+1/0) at 1.37 eV; (0/−1) at 3.46 eV.", "At a charge of −1, it has 1 H at 1.04 Å, where O had 1 H at 0.97 Å. At a charge of 0, with one unpaired electron and 93% of the atoms' spin on one N, it has 1 H at 1.04 Å, where O had 1 H at 0.97 Å. At a charge of +1, with two unpaired electrons and 91% of the atoms' spin on one N, it has 1 H at 1.10 Å, where O had 1 H at 0.97 Å, and lies 0.3 Å off the site.", "HSE06 often makes so wide a gap too narrow, by a few tenths of an eV or, in the widest, by over 2 eV, so levels may lie further from one edge or both than is given, and one just inside the true gap may be missed."], "on_the_method": {"known_error": "Only two deep acceptors' levels were checked, which were 0.06 and 0.13 eV deeper than measured."}}, "run_times": {"this_property": ["Our DFT code, r²SCAN single point (12 atoms, 48 k-points): 8 s on 4 vCPUs (Intel Xeon).", "Our DFT code, HSE06 single point with band energies (12 atoms, 24 k-points, bands at 1 k-point): 27 s on 16 vCPUs (AMD EPYC).", "Our DFT code, r²SCAN single point with band energies (12 atoms, 96 k-points, bands at 4 k-points): 14 s on 4 vCPUs (Intel Xeon).", "Our DFT code, r²SCAN DFPT Γ-point phonons, permittivity and Born charges with their ground state (12 atoms, 48 k-points, further k-points of its own for the field's response): 19 s on 16 vCPUs (AMD EPYC).", "pydefect, finite-size charge corrections, 10 runs: 2 to 3 s each on 4 vCPUs, summing to 21 s.", "Its runs, timed or not, include those on the perfect crystal, and the semilocal search for the defect's structures."]}}